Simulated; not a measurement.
{"material": "amorphous In₄₉Ga₂₂Zn₂₂Sn₇ oxide", "family": "amorphous oxide semiconductors", "design": {"base": "In", "second": "Sn", "second_percent": 7, "third": "Zn", "third_percent": 22, "fourth": "Ga", "fourth_percent": 22}, "nominal_atomic_percent": {"Ga": 9.07, "In": 20.21, "O": 58.76, "Sn": 2.89, "Zn": 9.07}, "method": "One cell of this glass, which learned potentials quenched from the melt and DFT then relaxed. One cell's values scatter about the glass's. Springs kept the hot anions from pairing. So fast a quench leaves more disorder than a real glass has, and the composition may really crystallise or unmix. VASP then calculated the cells in r²SCAN+rVV10 at one k-point, without spin. A cell counts as relaxed if no force is over 0.15 eV/Å. A learned potential proposes how the ions follow a strain or a field, and directions in which it slides are pinned. That can leave one cell's modulus a fifth too high. The moduli are Voigt's averages, an upper bound. Neighbours are counted within 1.32 times the cation's usual distance to its three nearest anions, and their means are over the cations. The mean bond length averages each kind of bond's median. The formation energy is from the elements' crystals and molecules, whose runs had their own cutoff and k-meshes, with no correction. The electrons' responses are plain r²SCAN's. ε∞ is from our DFT code, by perturbation theory on a 3×3×3 mesh, with the cells as VASP had relaxed them. The ions' part of κ is VASP's, with Born charges from a finite field at one k-point. The spectrum is VASP's, of independent electrons on a 3×3×3 mesh, with the empty bands raised by HSE06's shift. Tauc's line is fitted where α is 30,000 to 200,000 per cm, and no gap is given where it ends well below the cells' lowest transitions. The index is at 633 nm, from our DFT code's ε∞, with that spectrum's dispersion.", "check_against_measurements": {"summary": "Against measurements on dense films and bulk glasses of oxides and oxynitrides, this method's mean error, and its root-mean-square error in a change, were: density 1% low and 5% (45 cases); Young's modulus 18% low and 21% (29 cases); index 1% high and 3% (34 cases); dielectric constant κ 3% low and 37% (76 cases); Tauc gap 13% low and 23% (31 cases, and 1 with no value). Over amorphous materials of all sorts, they were 1% high and 2% for 50 bond lengths, and 1% high and 13% for 53 coordination numbers. No formation energy or thermal conductivity was compared. Those cases had ε∞ from VASP's finite field at one k-point, so the index and κ with our DFT code's ε∞ haven't been compared with measurements.", "properties": {"density": {"bar": "met", "least_change_taken_as_resolved": "12%"}, "Young's modulus": {"bar": "missed, with an error in a change of 21% (23% among films), against a bar of 11% and 64% for predicting no change", "least_change_taken_as_resolved": "26%"}, "refractive index": {"bar": "missed, with an error in a change of 4.1% among films, against a bar of 3.5% and 19% for predicting no change", "least_change_taken_as_resolved": "7%"}, "dielectric constant κ": {"bar": "missed, with an error in a change of 37% (45% among films), against a bar of 15% and 90% for predicting no change", "least_change_taken_as_resolved": "57%"}, "mean bond length": {"bar": "missed, with an error in a change of 2.7% among films, against a bar of 2% and 22% for predicting no change", "least_change_taken_as_resolved": "4%"}, "mean coordination number": {"bar": "missed, with an error in a change of 13% (15% among films), against a bar of 10% and 69% for predicting no change", "least_change_taken_as_resolved": "17%"}}}, "atoms_in_the_cell": {"Ga": 9, "In": 19, "O": 57, "Sn": 3, "Zn": 9}, "density_g_per_cm3": 6.256, "youngs_modulus_gpa": 109.216, "mean_coordination": 5.025, "mean_bond_length_angstrom": 2.06, "formation_energy_ev_per_atom": -1.774, "static_dielectric_constant": 14.404, "refractive_index": 2.124, "bulk_modulus_gpa": 103.886, "shear_modulus_gpa": 41.221, "electronic_dielectric_constant": 4.25, "hse06_gap_between_levels_at_gamma_ev": 2.204, "failures": [], "structure_from_the_learned_potential": {"cubic_cell_side_angstrom": 10.763, "positions_angstrom": {"Ga": [[2.072, 1.611, 7.526], [8.714, 0.576, 1.897], [6.948, 10.64, 7.33], [6.467, 9.106, 2.363], [4.963, 7.645, 10.489], [3.255, 10.371, 10.285], [10.202, 2.709, 3.767], [7.651, 7.499, 8.002], [1.173, 0.173, 5.083]], "In": [[1.183, 0.964, 1.806], [3.503, 5.47, 5.564], [4.765, 5.212, 8.53], [2.234, 6.323, 0.596], [8.135, 9.207, 10.319], [2.428, 2.858, 10.168], [0.09, 7.621, 5.917], [0.256, 8.874, 0.801], [6.233, 1.853, 10.335], [7.536, 3.888, 1.832], [8.296, 5.091, 5.417], [4.593, 1.02, 2.086], [0.787, 5.676, 3.715], [10.338, 10.034, 7.668], [6.143, 7.899, 5.231], [10.272, 4.018, 0.64], [2.91, 8.224, 3.251], [9.441, 1.537, 9.754], [6.794, 2.253, 4.592]], "O": [[0.106, 5.965, 7.305], [3.916, 6.097, 10.195], [9.005, 2.354, 2.366], [8.289, 3.228, 10.589], [7.915, 0.516, 0.208], [6.226, 5.473, 1.166], [10.504, 9.704, 5.245], [4.595, 3.387, 9.816], [2.261, 3.325, 8.061], [2.116, 10.04, 0.936], [7.558, 3.297, 6.493], [10.07, 3.033, 8.358], [7.185, 6.535, 6.458], [4.522, 9.117, 6.196], [4.527, 6.841, 4.309], [1.218, 4.666, 10.359], [7.531, 10.513, 3.007], [9.038, 8.372, 1.281], [0.417, 3.948, 2.595], [6.954, 7.574, 3.284], [1.053, 7.61, 10.129], [1.195, 7.259, 2.23], [5.888, 2.614, 1.491], [10.015, 3.765, 5.3], [10.082, 10.154, 9.761], [8.687, 7.105, 9.548], [3.977, 7.678, 1.493], [0.413, 1.091, 6.751], [7.142, 4.175, 3.882], [0.889, 1.554, 3.847], [6.361, 8.569, 0.592], [4.939, 9.817, 3.231], [2.816, 0.756, 6.122], [3.498, 6.513, 7.362], [8.957, 5.456, 1.437], [2.171, 4.297, 4.635], [1.866, 7.116, 4.891], [7.038, 9.21, 8.517], [4.708, 1.796, 3.965], [9.441, 8.197, 7.382], [1.412, 8.986, 7.241], [8.815, 1.435, 4.853], [2.463, 0.873, 9.195], [10.333, 10.519, 2.05], [4.84, 4.223, 6.719], [8.681, 0.678, 7.697], [4.805, 0.314, 0.21], [6.163, 6.695, 9.144], [0.377, 2.102, 0.174], [2.864, 2.192, 1.525], [5.911, 0.921, 6.006], [2.545, 10.115, 4.05], [3.908, 8.882, 9.374], [9.662, 6.49, 4.375], [3.402, 5.004, 2.013], [7.335, 9.491, 5.818], [6.147, 1.26, 8.428]], "Sn": [[4.321, 0.05, 5.014], [3.225, 8.419, 7.56], [9.364, 2.316, 6.647]], "Zn": [[0.704, 4.413, 8.087], [4.679, 4.322, 0.746], [8.7, 10.203, 4.671], [10.53, 7.046, 8.859], [8.796, 7.054, 2.647], [7.601, 6.185, 0.016], [5.724, 2.648, 7.236], [5.107, 6.321, 2.516], [2.586, 3.498, 2.968]]}}, "structure_relaxed_by_dft": {"cubic_cell_side_angstrom": 10.739, "positions_angstrom": {"Ga": [[2.084, 1.617, 7.515], [8.678, 0.593, 1.881], [6.935, 10.609, 7.299], [6.453, 9.083, 2.346], [4.953, 7.598, 10.463], [3.241, 10.322, 10.276], [10.182, 2.708, 3.749], [7.65, 7.477, 7.98], [1.176, 0.184, 5.071]], "In": [[1.181, 0.962, 1.805], [3.482, 5.451, 5.555], [4.753, 5.168, 8.511], [2.227, 6.308, 0.603], [8.118, 9.191, 10.288], [2.416, 2.846, 10.159], [0.083, 7.613, 5.9], [0.243, 8.849, 0.835], [6.197, 1.844, 10.293], [7.501, 3.895, 1.816], [8.268, 5.082, 5.404], [4.584, 1.008, 2.083], [0.781, 5.652, 3.717], [10.327, 10.028, 7.666], [6.127, 7.882, 5.218], [10.241, 4.021, 0.628], [2.9, 8.202, 3.246], [9.412, 1.544, 9.731], [6.798, 2.229, 4.538]], "O": [[0.11, 5.962, 7.283], [3.897, 6.043, 10.172], [8.964, 2.373, 2.351], [8.253, 3.241, 10.544], [7.88, 0.522, 0.191], [6.193, 5.462, 1.166], [10.492, 9.677, 5.21], [4.584, 3.357, 9.802], [2.282, 3.334, 8.056], [2.108, 10.001, 0.966], [7.551, 3.287, 6.474], [10.069, 3.036, 8.346], [7.166, 6.517, 6.442], [4.533, 9.107, 6.197], [4.507, 6.83, 4.312], [1.209, 4.664, 10.315], [7.478, 10.529, 3.002], [8.998, 8.379, 1.298], [0.415, 3.945, 2.571], [6.933, 7.549, 3.279], [1.062, 7.612, 10.124], [1.174, 7.245, 2.235], [5.879, 2.592, 1.491], [10.001, 3.781, 5.279], [10.067, 10.14, 9.757], [8.686, 7.101, 9.538], [3.961, 7.658, 1.485], [0.419, 1.104, 6.725], [7.122, 4.168, 3.868], [0.915, 1.574, 3.833], [6.354, 8.533, 0.578], [4.925, 9.778, 3.237], [2.828, 0.745, 6.122], [3.513, 6.501, 7.348], [8.93, 5.454, 1.427], [2.149, 4.266, 4.643], [1.867, 7.095, 4.891], [7.005, 9.18, 8.496], [4.672, 1.807, 3.953], [9.424, 8.196, 7.37], [1.411, 8.981, 7.221], [8.827, 1.435, 4.832], [2.446, 0.863, 9.191], [10.295, 10.511, 2.07], [4.831, 4.208, 6.684], [8.665, 0.69, 7.682], [4.799, 0.293, 0.213], [6.162, 6.643, 9.13], [0.371, 2.101, 0.183], [2.867, 2.183, 1.509], [5.927, 0.912, 5.952], [2.538, 10.093, 4.037], [3.897, 8.838, 9.353], [9.634, 6.48, 4.37], [3.374, 4.994, 2.028], [7.343, 9.454, 5.795], [6.098, 1.23, 8.391]], "Sn": [[4.317, 0.052, 5.0], [3.221, 8.404, 7.535], [9.36, 2.33, 6.631]], "Zn": [[0.725, 4.438, 8.118], [4.649, 4.306, 0.757], [8.696, 10.172, 4.635], [10.527, 7.045, 8.847], [8.776, 7.037, 2.646], [7.578, 6.172, 0.007], [5.713, 2.629, 7.186], [5.103, 6.306, 2.532], [2.583, 3.464, 2.982]]}}, "run_times": ["r²SCAN response to a field in our DFT code, 4 runs (97 to 102 atoms): 27 to 33 s each on one H100."]}